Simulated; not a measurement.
{"formula": "AlN", "space_group": "F-43m", "property": "Seebeck coefficient against doping and temperature", "of": {"carriers": "electrons"}, "method": {"name": "Boltzmann equation at a constant relaxation time, on r²SCAN's bands with spin–orbit coupling", "program": "The DFT code and BoltzTraP2 26.3.1"}, "notes": ["BoltzTraP2 interpolated the bands from 257 k-points that symmetry leaves distinct, and misses further points near the edges by about 1 meV.", "Each mass is that of one parabolic band with as many electrons and the same conductivity or Seebeck coefficient.", "While one sign of carrier conducts, the coefficient depends on how the relaxation time changes with energy, and not on its length. The second set of values has scattering in proportion to the density of states, which in doped crystals missed measurements by more, nearly always falling short, and sometimes had the wrong sign.", "The highest power factor is sought among the dopings of 10¹⁷ to 10²¹ per cm³ that give the coefficient the carriers' own sign, and leave the Fermi level within 0.5 eV of the gap.", "Doping only moves the Fermi level in the static crystal's bands, which is crude at 10²¹ per cm³. Phonon drag and polarons are left out, and whether the crystal can be so doped or so heated isn't calculated.", "The remaining notes are on the crystal's structure and ground state.", "The gap in r²SCAN is typically 20 to 30% too narrow, by our tests."], "caution": "Some of these results are doubtful; see the notes after them.", "values": {"net_doping_per_cm3": [1e+18, 1e+19, 1e+20, 1e+21], "seebeck_coefficient_microvolt_per_K": {"300 K": [-464, -269, -103, -25], "600 K": [-554, -357, -172, -49], "900 K": [-607, -410, -219, -72]}, "seebeck_coefficient_with_scattering_by_density_of_states_microvolt_per_K": {"300 K": [-415, -224, -73, -14], "600 K": [-507, -311, -132, -29], "900 K": [-559, -362, -175, -44]}, "conductivity_over_relaxation_time_1e18_per_ohm_m_s": {"300 K": [0.074, 0.74, 7.3, 67], "600 K": [0.073, 0.73, 7.2, 66], "900 K": [0.071, 0.71, 7.1, 66]}, "fermi_level_above_the_conduction_band_bottom_eV": {"300 K": [-0.08, -0.01, 0.09, 0.43], "600 K": [-0.2, -0.08, 0.07, 0.43], "900 K": [-0.35, -0.17, 0.03, 0.42]}, "conductivity_mass_in_electron_masses": {"300 K": [0.38, 0.38, 0.39, 0.42], "600 K": [0.39, 0.39, 0.39, 0.43], "900 K": [0.39, 0.4, 0.4, 0.43]}, "seebeck_mass_in_electron_masses": {"300 K": [0.8, 0.8, 0.8, 0.83], "600 K": [0.8, 0.8, 0.8, 0.83], "900 K": [0.81, 0.81, 0.81, 0.83]}, "highest_power_factor_over_relaxation_time_1e10_W_per_m_K2_s": {"300 K": 7.9, "600 K": 22, "900 K": 40}, "doping_at_that_power_factor_per_cm3": {"300 K": 7e+19, "600 K": 2e+20, "900 K": 3e+20}, "seebeck_coefficient_at_that_power_factor_microvolt_per_K": {"300 K": -128, "600 K": -132, "900 K": -132}, "gap_of_these_bands_eV": 3.94}, "structure": {"cell": {"a": 4.37}, "sites": [["Al", "4a", 0, 0, 0], ["N", "4c", 0.25, 0.25, 0.25]], "relaxed_in": "r²SCAN", "starting_structure": "a calculated one from the Materials Cloud three-dimensional crystals database, as copied in the data set Massive Atomic Diversity"}, "ground_state": {"method": "r²SCAN", "program": "dft", "energy_above_hull_meV_per_atom": 24, "magnetic_order": "none"}, "notes_on_the_results": {"notes": ["The bands have a gap of 3.94 eV, against a gap of 3.94 eV without spin–orbit coupling.", "Within 0.3 eV of their bottom, the conduction bands have minima at X (3 valleys). Valleys with a barrier of under 15 meV between them count as one.", "The remaining notes are on the crystal's structure and ground state.", "The crystal lies 24 meV per atom above another structure of this formula, a measured one (COD 9008860) in space group P6_3mc."], "on_the_method": {"known_error": "In our only tests with gaps over 1 eV in r²SCAN, on three oxides and TiCoSb, whose gaps reach 2.2 eV, it fell short of all 14 measured coefficients, typically by a third."}}, "run_times": {"this_property": ["r²SCAN+SOC single point with band energies, 3 runs (2 atoms, 432 k-points): from 5 s (bands at 72 k-points) to 6 s (bands at 143 k-points) on 4 vCPUs (AMD EPYC), summing to 16 s.", "BoltzTraP2, band interpolation and Boltzmann transport (2 atoms, 8 bands, 257 irreducible k-points): 15 s on 4 vCPUs (AMD EPYC).", "BoltzTraP2, band interpolation and search for valleys (2 atoms, 8 bands, 257 irreducible k-points): 11 s on 4 vCPUs (AMD EPYC).", "Together these used 2.8 vCPU-minutes."]}}